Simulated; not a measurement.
{"formula": "W2Ga5", "space_group": "P4/mbm", "property": "optical response and colour of a metal", "method": {"name": "r²SCAN", "program": "dft", "known_error": "In our tests on 21 metals, its reflectance near 633 nm missed the measured one by 4 percentage points in the median, but by 19 to 28 in copper, TiN and AuAl₂, and in an earlier test by 38 in VN."}, "notes": ["The spectrum is that of independent particles, without local fields or spin–orbit coupling. The free electrons' damping isn't calculated, but taken as 0.1 eV. The transitions between bands are smeared by 0.1 eV, and their lifetimes, which would smooth peaks and dips, are left out.", "A reflectance is a flat surface's at normal incidence, and the colour is that of its mirror reflection in daylight. They and ε are means over polarisations. The film is free-standing and has that mean ε, and the sunlight is AM1.5G. The sphere is far smaller than the wavelength, and a value for a range is a mean over photon energy.", "The lowest plasmon is taken as the first energy at which ε₁ rises through zero with an ε₂ under 2, or under 5 if that zero is sharp. The strongest peak of energy loss can lie far higher. Over 8 eV ε₁ often grazes zero, so the plasmon can be many eV wide, and another zero could have counted. Its energy hasn't been tested against measurement."], "structure": {"cell": {"a": 9.075, "c": 2.706}, "sites": [["W", "4g", 0.1794, 0.6794, 0], ["Ga", "2c", 0, 0.5, 0.5], ["Ga", "8j", 0.0583, 0.1993, 0.5]], "relaxed_in": "r²SCAN", "starting_structure": "a calculated one from the Materials Project"}, "values": {"unscreened_plasma_energy_of_free_electrons_eV": 3.34, "least_unscreened_plasma_energy_over_polarisations_eV": 3.09, "polarisation_of_plasmon_and_onset": "along c", "lowest_plasmon_eV": 18.38, "interband_onset_eV": null, "reflectance_percent": {"450 nm": 48, "550 nm": 56, "633 nm": 56, "650 nm": 56}, "permittivity_at_633_nm": {"ε1": 2.3, "ε2": 24}, "interband_ε2": {"0.5 eV": 76, "0.75 eV": 49, "1 eV": 38, "1.25 eV": 32, "1.5 eV": 26, "2 eV": 24, "3 eV": 16, "5 eV": 19}, "colour_CIELAB": {"L*": 79, "a*": -1, "b*": 7, "C*": 7}, "sunlight_absorbed_by_an_opaque_piece_percent": 43, "daylight_through_a_10_nm_film_percent": 23, "width_of_hyperbolic_range_eV": 0.0, "absorption_of_a_small_sphere_in_water_um2_per_um3": {"400 to 700 nm": 12, "700 to 1350 nm": 4.6}, "mean_interband_ε2_from_800_to_2500_nm": 41}, "ground_state": {"method": "r²SCAN", "program": "dft", "energy_above_hull_meV_per_atom": 125, "magnetic_order": "none"}, "notes_on_the_results": {"notes": ["The free electrons' plasma energy is 3.34 eV (3.1 across c and 3.8 along c). The plasmon is given for light polarised along c, where the crystal conducts best. That polarisation's ε₁ first rises through zero at 0.96 eV, but with an ε₂ of 21 that is too damped to count as a plasmon. The lowest zero that is sharp, or has little loss, is the plasmon at 18.38 eV.", "Up to 8 eV, the mean ε₂ of the transitions between bands has a local peak of 19 at 5.0 eV. For light polarised along c, the ε₂ of the transitions between bands is already over 1 at 0.3 eV, the lowest energy that is looked at, so no onset is given. A clear window, in which it stays under 1 just above the plasmon, is looked for only where the plasmon lies under 5 eV.", "At 633 nm, by axis, ε is −3.5 + 29i across c and 14 + 16i along c. Depending on the polarisation, it reflects 61% across c and 45% along c, a contrast of 16 points.", "The absorption of a small sphere of it in water has no strong, clear peak between 0.5 and 5 eV, but rises to 30 μm² per μm³ by 5 eV. The sphere's plasmon needs ε₁ near −3.5 and a small ε₂.", "From 0.97 eV to 2.74 eV, ε₁ is negative for one polarisation and positive for another, and that is the widest of several such stretches. But to count as hyperbolic it has to be larger in size than ε₂ in both, and no such range is 0.05 eV wide. Within that stretch it comes nearest at 2.32 eV, where ε is −6.9 + 19i across c and 11 + 15i along c."]}, "run_times": {"this_property": ["r²SCAN single point with independent-particle optics (14 atoms, 256 k-points, 87 empty bands): 33 min on 4 vCPUs (AMD EPYC)."]}}